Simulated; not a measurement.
{"formula": "Fr2Np3O8(TeO3)2", "space_group": "P-1", "property": "refractive index and optical absorption", "method": {"name": "r²SCAN by independent particles, moved to HSE06's gap, without excitons, local fields, phonons or spin–orbit coupling", "program": "dft", "known_error": "We have no test on magnets, and in our tests on 54 other crystals with direct gaps over 1.2 eV, it missed the refractive index measured below the gap by 3% on average."}, "notes": ["Spin–orbit coupling, which is left out, splits a partly filled f shell, and may change the gap and this spectrum markedly.", "The onsets share the error of HSE06's gap. We have no test on such magnets, and in our tests on four magnetic dioxides of actinides HSE06 missed the measured gap by 0.3 eV on average.", "The remaining notes are on the crystal's structure and ground state.", "Nearly all the compounds of Fr from which the hull is built are copies of like elements' compounds, so a missing competing phase is likelier than usual.", "A partly filled 5f shell has several states in r²SCAN, and a calculation can end in one that is up to 0.1 eV per atom above the lowest, with another gap and another ranking of the magnetic orders.", "The ground state's moments on neptunium are the spins alone, without the orbital moments that spin–orbit coupling brings. The real moments on neptunium, and their order, may be quite different, or they may vanish.", "r²SCAN puts the filled 5f levels of neptunium too high and the empty ones too low, so the real gap may be much wider than r²SCAN's, as it was by 1.5 to 2 eV in our tests of three dioxides.", "With spin–orbit coupling a gap in r²SCAN is usually too narrow, so it needn't be nearer the real one than the gap without.", "r²SCAN can choose the wrong magnetic order, or give one to a crystal that really has none."], "caution": "Some of these results are doubtful; see the notes after them.", "structure": {"cell": {"a": 6.944, "b": 7.833, "c": 8.739, "alpha": 111.94, "beta": 98.76, "gamma": 99.8}, "sites": [["Fr", "2i", 0.2925, 0.6402, 0.1888], ["Np", "1a", 0, 0, 0], ["Np", "2i", 0.4041, 0.817, 0.7749], ["Te", "2i", 0.1404, 0.3211, 0.4622], ["O", "2i", 0.0259, 0.7581, 0.7554], ["O", "2i", 0.0417, 0.1704, 0.9092], ["O", "2i", 0.2018, 0.5808, 0.5083], ["O", "2i", 0.319, 0.993, 0.0308], ["O", "2i", 0.3625, 0.2607, 0.3788], ["O", "2i", 0.3749, -0.0076, 0.6953], ["O", "2i", 0.4145, 0.6276, 0.8427]], "relaxed_in": "r²SCAN", "starting_structure": "a guess, made by putting other elements into another crystal's structure, with its cell estimated from like compounds, by learned potentials and a fit to DFT's volumes"}, "values": {"refractive_index_at_long_wavelengths": 1.83, "electronic_permittivity": 3.36, "refractive_index_at_589_nm": 1.87, "refractive_index_at_589_nm_by_polarisation": {"at 6° from c": 1.83, "at 44° from b": 1.87, "at 27° from a": 1.92}, "birefringence_at_long_wavelengths": 0.084, "birefringence_at_589_nm": 0.093, "abbe_number": 30, "onset_of_direct_absorption_at_1_per_μm_eV": 3.78, "onset_above_band_gap_eV": 0.37, "onset_of_direct_absorption_at_10_per_μm_eV": 4.68, "direct_absorption_at_589_nm_per_μm": 0, "efficiency_of_an_ideal_solar_cell_0.5_μm_thick_by_direct_absorption_percent": 0.4}, "ground_state": {"method": "r²SCAN", "program": "dft", "energy_above_hull_meV_per_atom": 0, "magnetic_order": "antiferromagnetic"}, "notes_on_the_results": {"notes": ["Every transition is moved up by 2.32 eV, which makes the least direct gap 3.43 eV, as in HSE06. That is also its band gap, to within 0.02 eV.", "The transition across r²SCAN's least direct gap is forbidden or nearly so: its Kane energy 2|p|²/m is under 0.01 eV. No transition at that point up to 3.0 eV higher has a mean Kane energy of 1 eV.", "Direct absorption that is under 1 per μm, but can still matter in a thick piece, begins at the least direct gap of 3.43 eV.", "Some polarisation reaches 1 per μm at 3.76 eV, and at 5.29 eV all of them do, a spread of 1.53 eV. The first polarisation lies perpendicular to the bc plane and the last at 26° from b, 89° apart. In between, the strongest absorption falls back to 0.63 per μm, at 4.17 eV.", "Up to 10 eV, the mean ε₂, smoothed by 0.1 eV, has peaks of 2.1 at 5.0 eV, 2.9 at 8.4 eV and 3.2 at 9.1 eV.", "The shift exceeds the gap that it corrects, so the strength of the absorption near the edge is uncertain. Where that absorption is strong, the index is uncertain too, even at long wavelengths. In a magnet one shift for all transitions is crude, and those within an ion's own shell, which colour many such crystals, are missing. With Np, spin–orbit coupling could lower the edge by anything from almost nothing to about 1.2 eV, and no value from this spectrum is corrected for that. If p, d or f levels of Np and Te form a band edge, spin–orbit coupling mixes them, which can brighten a weak or forbidden transition, though not one that parity forbids, and can shrink the spread between polarisations. r²SCAN misplaces the f levels of Np, so the transitions from or to them are unreliable.", "The remaining notes are on the crystal's structure and ground state.", "The ground state's band edges weren't searched for again with spin–orbit coupling, so its gap with that may be too wide."]}, "run_times": {"this_property": ["HSE06 single point, 2 runs (42 atoms, 8 k-points, spin-polarised): 18 to 23 min each on 32 vCPUs (Intel Xeon).", "PBEsol+U single point, 2 runs (42 atoms, 4 k-points, spin-polarised): 68 s to 4.0 min each on 4 vCPUs (Intel Xeon).", "PBEsol+U search for the lowest filling of the orbitals (42 atoms, 4 k-points, spin-polarised, light settings): 2.6 min on 16 vCPUs (Intel Xeon).", "r²SCAN single point with independent-particle optics, 2 runs (42 atoms, 48 k-points, spin-polarised): 9.8 min (1 k-point for the optics, 130 empty bands) and 2.5 h (233 empty bands, k·p interpolation between the k-points) on 16 vCPUs (Intel Xeon).", "Together these used 66 vCPU-hours."]}}